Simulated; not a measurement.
{"formula": "C18H20N2Se2", "space_group": "P-1", "property": "refractive index and optical absorption", "method": {"name": "r²SCAN+rVV10 by independent particles, moved to HSE06's gap, without excitons, local fields, phonons or spin–orbit coupling", "program": "dft", "known_error": "In our tests on three crystals of molecules or rare-gas atoms the refractive index was 6 to 9% too high, partly because their relaxed cells are denser than the measured ones."}, "notes": ["Local fields, which are strong in a molecule or a molecular ion, would lower the index most along its bonds, and can halve the birefringence.", "The onsets rest on HSE06's gap, which is too narrow in such crystals, and leave out excitons, which lower a real edge and so take back much of that error, or reverse it. In our two tests, that gap lay 0.3 and 0.4 eV above the measured edge of absorption.", "Coordinates of k are in the reciprocal axes of the conventional cell.", "The remaining notes are on the crystal's structure and ground state.", "In a crystal of molecules, the gap in r²SCAN+rVV10 was typically 35 to 45% narrower than by G₀W₀ in our tests."], "structure": {"cell": {"a": 4.8, "b": 7.13, "c": 12.15, "alpha": 77.32, "beta": 89.15, "gamma": 82.04}, "sites": [["C", "2i", 0.0009, 0.3157, 0.1923], ["C", "2i", 0.1054, 0.8237, 0.7223], ["C", "2i", 0.1198, 0.4895, 0.8243], ["C", "2i", 0.1621, 0.1925, 0.565], ["C", "2i", 0.228, 0.268, 0.1186], ["C", "2i", 0.3298, 0.7631, 0.6582], ["C", "2i", 0.3448, 0.431, 0.7614], ["C", "2i", 0.4491, 0.5696, 0.678], ["C", "2i", 0.4505, 0.9376, 0.9621], ["H", "2i", 0.0305, 0.3829, 0.8879], ["H", "2i", 0.0759, 0.3457, 0.5419], ["H", "2i", 0.1344, 0.1252, 0.4943], ["H", "2i", 0.2584, 0.0154, 0.9165], ["H", "2i", 0.3014, 0.3925, 0.0606], ["H", "2i", 0.3834, 0.1784, 0.5887], ["H", "2i", 0.4165, 0.867, 0.593], ["H", "2i", 0.3738, 0.4723, 0.3722], ["H", "2i", 0.436, 0.2797, 0.7762], ["H", "2i", 0.3979, 0.8009, 0.0148], ["N", "2i", 0.3348, 0.0942, 0.1188], ["Se", "2i", 0.0588, 0.9112, 0.3047]], "relaxed_in": "r²SCAN+rVV10", "starting_structure": "a measured one from the Crystallography Open Database"}, "values": {"refractive_index_at_long_wavelengths": 1.91, "electronic_permittivity": 3.66, "refractive_index_at_589_nm": 2.0, "refractive_index_at_589_nm_by_polarisation": {"at 44° from c": 1.61, "at 50° from c": 2.1, "at 34° from b": 2.23}, "birefringence_at_long_wavelengths": 0.52, "birefringence_at_589_nm": 0.615, "abbe_number": 12, "onset_of_direct_absorption_at_1_per_μm_eV": 3.08, "onset_above_band_gap_eV": 0.02, "onset_of_direct_absorption_at_10_per_μm_eV": 3.52, "direct_absorption_at_589_nm_per_μm": 0, "efficiency_of_an_ideal_solar_cell_0.5_μm_thick_by_direct_absorption_percent": 3.6}, "ground_state": {"method": "r²SCAN+rVV10", "program": "dft", "energy_above_hull_meV_per_atom": 190, "magnetic_order": "none"}, "notes_on_the_results": {"notes": ["Every transition is moved up by 0.70 eV, which makes the least direct gap 3.08 eV, as in HSE06. The band gap in HSE06 is 3.06 eV, and without phonons nothing is absorbed between the two.", "The transition across r²SCAN+rVV10's least direct gap, at the zone-boundary point k = (0.5, 0, −0.5), is weak: its Kane energy 2|p|²/m is 0.70 eV, as a mean over polarisations. The first transition at that point whose mean Kane energy is 1 eV or more lies 1.23 eV higher.", "Some polarisation reaches 1 per μm at 3.08 eV, and at 4.47 eV all of them do, a spread of 1.39 eV. The first polarisation lies at 36° from b and the last at 41° from b, 6° apart.", "Up to 10 eV, the mean ε₂, smoothed by 0.1 eV, has peaks of 1.3 at 3.6 eV, 5.8 at 4.7 eV, 2.6 at 5.9 eV and 2.5 at 6.9 eV.", "Sunlight (AM1.5G) offers 1.6 mA/cm² above the band gap of 3.06 eV, of which a film 500 nm thick on a mirror, with no reflection at its front, absorbs 1.4. With only the radiative loss of a perfect absorber with that gap, a film's efficiency would be 3.6%.", "The remaining notes are on the crystal's structure and ground state.", "Its volume ends 7% smaller than in the measured structure from which it began. The calculation leaves out thermal and zero-point expansion."]}, "run_times": {"this_property": ["HSE06 single point with band energies (42 atoms, 30 k-points, bands at 8 k-points): 33 s on 32 vCPUs (AMD EPYC).", "r²SCAN+rVV10 single point with independent-particle optics (42 atoms, 48 k-points, 24-point k-mesh for the optics, 167 bands, k·p interpolation between the k-points): 29 s on 16 vCPUs (AMD EPYC).", "r²SCAN+rVV10 single point with independent-particle optics (42 atoms, 48 k-points, 1 k-point for the optics, 55 empty bands): 19 s on 16 vCPUs (AMD EPYC).", "Together these used 30 vCPU-minutes."]}}